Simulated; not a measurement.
{"formula": "C11H13Cl2N3OPt", "space_group": "P-1", "property": "effective masses", "method": {"name": "r²SCAN+rVV10 without spin–orbit coupling or phonons, as the bare bands' conductivity masses, averaged over each edge's carriers at 300 K", "program": "The DFT code and BoltzTraP2 26.3.1"}, "notes": ["A carrier's mass is the harmonic mean over directions.", "The distance to the next band is the least at one k-point, among the states within 0.1 eV of the edge.", "A density-of-states mass gives the effective density of states at 300 K, and can lie under the conductivity mass where a band isn't parabolic.", "Spin–orbit coupling on its heavy atoms can change the masses markedly.", "Values are capped at 50 mₑ. A heavier mass is only rough, and the interpolation's noise can make it far too light.", "Coordinates of k are in the reciprocal axes of the conventional cell.", "The remaining notes are on the crystal's structure and ground state.", "In a crystal of molecules, the gap in r²SCAN+rVV10 was typically 35 to 45% narrower than by G₀W₀ in our tests.", "With spin–orbit coupling a gap in r²SCAN+rVV10 is usually too narrow, so it needn't be nearer the real one than the gap without."], "structure": {"cell": {"a": 8.929, "b": 8.668, "c": 9.643, "alpha": 102.08, "beta": 99.94, "gamma": 110.4}, "sites": [["N", "2i", 0.0478, 0.184, 0.1202], ["N", "2i", 0.051, 0.2469, 0.0057], ["N", "2i", 0.0861, 0.3606, 0.7849], ["H", "2i", -0.0159, 0.4429, 0.6231], ["H", "2i", 0.0494, 0.839, 0.8325], ["H", "2i", 0.1331, 0.0668, 0.4815], ["H", "2i", 0.2056, 0.1073, 0.2525], ["H", "2i", 0.2332, 0.5183, 0.5247], ["H", "2i", 0.2187, 0.9242, 0.4], ["H", "2i", 0.3538, 0.1286, 0.5183], ["H", "2i", 0.3693, 0.8447, 0.7585], ["H", "2i", 0.4056, 0.2044, 0.0715], ["H", "2i", 0.414, 0.8477, 0.5835], ["H", "2i", 0.4676, 0.3552, 0.8606], ["H", "2i", 0.4825, 0.4791, 0.6513], ["H", "2i", 0.4914, 0.0401, 0.7281], ["Pt", "2i", 0.1053, 0.6948, 0.1216], ["C", "2i", 0.0937, 0.4251, 0.6705], ["C", "2i", 0.1884, 0.1605, 0.1625], ["C", "2i", 0.1958, 0.2653, 0.9734], ["C", "2i", 0.2193, 0.3346, 0.8517], ["C", "2i", 0.2337, 0.0236, 0.4994], ["C", "2i", 0.235, 0.9468, 0.6246], ["C", "2i", 0.233, 0.4675, 0.6182], ["C", "2i", 0.2869, 0.2102, 0.0707], ["C", "2i", 0.3631, 0.3765, 0.8052], ["C", "2i", 0.3702, 0.4448, 0.6876], ["C", "2i", 0.3859, 0.9157, 0.6779], ["O", "2i", 0.117, 0.9107, 0.6782], ["Cl", "2i", 0.275, 0.6289, 0.2871], ["Cl", "2i", 0.3059, 0.7709, -0.001]], "relaxed_in": "r²SCAN+rVV10", "starting_structure": "a measured one from the Crystallography Open Database"}, "values": {"electron_mass_mₑ": 6.2, "electron_masses_by_direction_mₑ": {"at 10° from [101]": 3.9, "at 7° from [10−1]": 4.9, "at 7° from the normal to the ac plane": 40}, "electron_density_of_states_mass_mₑ": 5.7, "effective_density_of_conduction_states_at_300_K_per_cm3": 3.4e+20, "conduction_bottom_at": "zone-boundary point k = (0, 0.5, −0.5)", "distance_to_the_next_conduction_band_eV": 0.09, "hole_mass_mₑ": 28, "hole_masses_by_direction_mₑ": {"at 3° from b": 10, "at 20° from a": "over 50", "at 11° from the normal to the ab plane": "over 50"}, "hole_density_of_states_mass_mₑ": 13, "effective_density_of_valence_states_at_300_K_per_cm3": 1.1e+21, "valence_top_at": "zone-boundary point k = (0.5, −0.5, 0)", "distance_to_the_next_valence_band_eV": 0.02}, "ground_state": {"method": "r²SCAN+rVV10", "program": "dft", "energy_above_hull_meV_per_atom": 233, "magnetic_order": "none"}, "notes_on_the_results": {"notes": ["Holes, whose edge lies at the zone-boundary point k = (0.5, −0.5, 0): 10.4 mₑ at 3° from b, 140 at 20° from a and 260 at 11° from the normal to the ab plane, with a harmonic mean of 27.9. Their density-of-states mass, with all bands and valleys, is 12.5 mₑ. At the edge's own wavevector, the next band lies 0.14 eV lower. Among the states within 0.1 eV of the edge, that vertical distance falls to about 0.02 eV.", "The remaining notes are on the crystal's structure and ground state.", "Its volume ends 6% smaller than in the measured structure from which it began. The calculation leaves out thermal and zero-point expansion."], "on_the_method": {"known_error": "We have no test on crystals of molecules or on bands as narrow as its electrons' and holes', whose masses depend strongly on the functional, and whose real carriers often hop as small polarons."}}, "run_times": {"this_property": ["r²SCAN+rVV10 single point with band energies, 4 runs (62 atoms, 18 k-points): from 14 s (bands at 50 k-points) to 1.8 min (bands at 320 k-points) on 16 vCPUs, summing to 5.1 min.", "BoltzTraP2, band interpolation and Boltzmann transport (62 atoms, 7 bands, 305 irreducible k-points): 4 s on 4 vCPUs (AMD EPYC).", "Together these used 81 vCPU-minutes."]}}